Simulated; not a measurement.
{"formula": "La2OS2", "space_group": "P2_1/c", "property": "orbital make-up of the electronic states", "method": {"name": "r²SCAN, with Löwdin's projections of the states", "program": "our DFT code", "known_error": "In our tests on 61 crystals, our DFT code and VASP agreed within 0.05 eV on a centre and 1 point on a share nine times in ten, but another choice of orbitals often changes a share by 10 to 60% of itself, and typically moves a centre by 0.1 eV, or by 0.3 for an early metal's d and 0.7 for a metal's p."}, "notes": ["Our DFT code projects the states on free atoms' orbitals, made orthogonal by Löwdin's method, and our own script averages over energy, so counts and shares are approximate.", "A shell's centre is the mean energy of the middle 80% of its filled states, over all its element's atoms, and its marks are the means around their 10% and 90% points. Its count includes its share of the bonds, so a formally empty shell has one too.", "What a shell has below the lowest energy that is counted, as in the 2s bands of N, O and F, is left out, so its count can be short.", "Energies are from the valence-band top, and states are counted down to −12 eV. A shell may have gaps between its marks, so its centre is a mean and needn't be a level. Weight in a distant band can pull a mark far out, and the centre too.", "The shares of the highest filled and the lowest empty state are means over any states that are degenerate with them. Those within 0.3 eV can differ, since a flatter band nearby can outweigh that state.", "The rest of the states lies in shells that aren't named, such as most elements' outer s, or in no orbital, as between the atoms. Most metals' empty p shells aren't projected on, so their neighbours' counts and shares take in part of that weight.", "The d shell of La is wide enough to take in part of the neighbours' states, so its weight in the filled states can be too high.", "The f shell of La is empty in the free atom, so its count is mixed in from other states, and its weight in the filled states depends much on the projection.", "r²SCAN puts the empty f levels of La too low, so their share of the lowest empty states can be too high.", "The remaining notes are on the crystal's structure and ground state.", "The gap in r²SCAN is typically 20 to 30% too narrow, by our tests."], "caution": "The crystal's structure or ground state is in some doubt; see the notes after the results.", "structure": {"cell": {"a": 8.712, "b": 7.338, "c": 7.202, "beta": 98.09}, "sites": [["La", "4e", 0.083, 0.1306, 0.3098], ["La", "4e", 0.3606, 0.5558, 0.2474], ["O", "4e", 0.117, 0.0876, 0.65], ["S", "4e", 0.1717, 0.6522, 0.554], ["S", "4e", 0.421, 0.2269, 0.4731]], "relaxed_in": "r²SCAN", "starting_structure": "a calculated one from the Materials Project"}, "values": {"filled_shells": {"La 5d": {"electrons_per_atom": 1.5, "centre_eV": -2.59, "lower_mark_eV": -8.3, "upper_mark_eV": -1.0}, "La 4f": {"electrons_per_atom": 0.2, "centre_eV": -1.51, "lower_mark_eV": -3.6, "upper_mark_eV": -0.5}, "O 2p": {"electrons_per_atom": 4.7, "centre_eV": -2.52, "lower_mark_eV": -3.3, "upper_mark_eV": -1.2}, "S 3p": {"electrons_per_atom": 4.7, "centre_eV": -1.42, "lower_mark_eV": -2.6, "upper_mark_eV": -0.5}}, "shares_within_0.3_eV_of_the_valence_band_top_percent": {"S 3p": 83, "La 5d": 5, "O 2p": 5, "La 4f": 4, "the rest": 3}, "shares_within_0.3_eV_of_the_conduction_band_bottom_percent": {"La 5d": 72, "La 4f": 15, "S 3p": 5, "O 2p": 1, "the rest": 7}, "shares_of_the_highest_filled_state_percent": {"S 3p": 83, "La 5d": 5, "O 2p": 5, "La 4f": 4, "the rest": 2}, "shares_of_the_lowest_empty_state_percent": {"La 5d": 77, "La 4f": 12, "S 3p": 4, "O 2p": 1, "the rest": 6}}, "ground_state": {"method": "r²SCAN", "program": "our DFT code", "energy_above_hull_meV_per_atom": 0, "magnetic_order": "none"}, "notes_on_the_results": {"notes": ["The remaining notes are on the crystal's structure and ground state.", "Learned potentials relaxed some other structures of this formula and put them higher, and DFT didn't calculate them, so one may still be lower."]}, "run_times": {"this_property": ["Our DFT code, r²SCAN single point with density of states (20 atoms, 48 k-points, 448-point k-mesh for the density of states): 49 s on 16 vCPUs (AMD EPYC)."]}}